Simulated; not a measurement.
{"material": "amorphous Si₆₁Ti₁₈P₁₄Zr₇ oxide", "family": "silicate glasses and oxynitrides", "design": {"base": "Si", "second": "Zr", "second_percent": 7, "third": "P", "third_percent": 14, "fourth": "Ti", "fourth_percent": 18, "nitrogen": 0}, "nominal_atomic_percent": {"O": 67.43, "P": 4.56, "Si": 19.87, "Ti": 5.86, "Zr": 2.28}, "method": "One cell of this glass, which learned potentials quenched from the melt and DFT then relaxed. One cell's values scatter about the glass's. Springs kept the hot anions from pairing. So fast a quench leaves more disorder than a real glass has, and the composition may really crystallise or unmix. VASP then calculated the cells in r²SCAN+rVV10 at one k-point, without spin. A cell counts as relaxed if no force is over 0.15 eV/Å. A learned potential proposes how the ions follow a strain or a field, and directions in which it slides are pinned. That can leave one cell's modulus a fifth too high. The moduli are Voigt's averages, an upper bound. Neighbours are counted within 1.32 times the cation's usual distance to its three nearest anions, and their means are over the cations. The mean bond length averages each kind of bond's median. The formation energy is from the elements' crystals and molecules, whose runs had their own cutoff and k-meshes, with no correction. The electrons' responses are plain r²SCAN's. The spectrum is of independent electrons on a finer mesh, with the empty bands raised by HSE06's shift. Tauc's line is fitted where α is 30,000 to 200,000 per cm, and no gap is given where it ends well below the cells' lowest transitions. The index is at 633 nm, from ε∞ in a finite field, with that spectrum's dispersion.", "check_against_measurements": {"summary": "Against measurements on dense films and bulk glasses of oxides and oxynitrides, this method's mean error, and its root-mean-square error in a change, were: density 1% low and 5% (45 cases); Young's modulus 18% low and 21% (29 cases); index 1% high and 3% (34 cases); dielectric constant κ 3% low and 37% (76 cases); Tauc gap 13% low and 23% (31 cases, and 1 with no value). Over amorphous materials of all sorts, they were 1% high and 2% for 50 bond lengths, and 1% high and 13% for 53 coordination numbers. No formation energy or thermal conductivity was compared.", "properties": {"density": {"bar": "met", "least_change_taken_as_resolved": "12%"}, "Young's modulus": {"bar": "missed, with an error in a change of 21% (23% among films), against a bar of 11% and 64% for predicting no change", "least_change_taken_as_resolved": "26%"}, "refractive index": {"bar": "missed, with an error in a change of 4.1% among films, against a bar of 3.5% and 19% for predicting no change", "least_change_taken_as_resolved": "7%"}, "dielectric constant κ": {"bar": "missed, with an error in a change of 37% (45% among films), against a bar of 15% and 90% for predicting no change", "least_change_taken_as_resolved": "57%"}, "Tauc gap": {"bar": "missed, with an error in a change of 23%, against a bar of 9% and 39% for predicting no change", "least_change_taken_as_resolved": "26%"}, "mean bond length": {"bar": "missed, with an error in a change of 2.7% among films, against a bar of 2% and 22% for predicting no change", "least_change_taken_as_resolved": "4%"}, "mean coordination number": {"bar": "missed, with an error in a change of 13% (15% among films), against a bar of 10% and 69% for predicting no change", "least_change_taken_as_resolved": "17%"}}}, "atoms_in_the_cell": {"O": 66, "P": 4, "Si": 20, "Ti": 6, "Zr": 2}, "density_g_per_cm3": 2.575, "youngs_modulus_gpa": 51.395, "mean_coordination": 4.156, "mean_bond_length_angstrom": 1.69, "formation_energy_ev_per_atom": -2.941, "static_dielectric_constant": 5.783, "refractive_index": 1.621, "tauc_gap_ev": 4.45, "bulk_modulus_gpa": 19.062, "shear_modulus_gpa": 24.459, "electronic_dielectric_constant": 2.57, "hse06_gap_between_levels_at_gamma_ev": 4.767, "failures": [], "structure_from_the_learned_potential": {"cubic_cell_side_angstrom": 11.252, "positions_angstrom": {"O": [[5.303, 2.105, 7.097], [0.787, 2.405, 8.578], [1.258, 11.121, 2.199], [8.774, 11.077, 11.035], [2.051, 2.037, 6.172], [3.683, 0.795, 1.953], [10.369, 9.339, 6.682], [4.483, 11.04, 9.816], [4.863, 5.406, 10.304], [0.458, 5.108, 1.635], [9.158, 4.518, 5.624], [0.298, 6.389, 3.906], [6.992, 0.881, 9.36], [8.764, 7.86, 0.059], [1.663, 4.232, 4.832], [8.154, 3.632, 7.753], [3.133, 9.662, 0.973], [9.036, 6.311, 2.198], [6.63, 10.745, 2.295], [7.714, 5.99, 7.028], [5.566, 2.434, 2.728], [2.741, 0.788, 8.345], [10.549, 4.392, 8.628], [1.453, 7.587, 1.902], [0.403, 0.285, 7.136], [10.007, 0.111, 2.865], [2.208, 9.655, 9.227], [4.07, 4.245, 5.976], [5.472, 4.566, 8.086], [9.502, 4.153, 0.452], [3.192, 2.608, 3.804], [0.65, 3.886, 10.62], [4.351, 7.022, 1.149], [4.761, 2.611, 9.697], [1.771, 9.353, 6.622], [10.813, 6.344, 10.739], [6.929, 9.895, 4.719], [7.004, 3.795, 10.219], [7.717, 8.518, 2.362], [7.305, 4.208, 2.403], [5.125, 4.392, 1.253], [2.169, 0.415, 10.986], [5.663, 10.896, 7.333], [5.345, 8.346, 3.434], [2.452, 6.936, 10.57], [9.011, 10.713, 8.471], [9.254, 2.043, 9.632], [3.772, 6.861, 4.825], [7.933, 8.597, 7.138], [8.625, 7.168, 4.901], [1.22, 7.335, 8.294], [9.73, 3.854, 3.092], [9.757, 8.166, 8.971], [0.469, 10.5, 4.673], [4.36, 9.174, 5.555], [6.067, 7.341, 5.645], [6.769, 6.433, 0.835], [3.584, 7.687, 8.027], [2.686, 5.509, 2.819], [0.662, 1.762, 3.939], [4.742, 0.59, 4.447], [6.695, 4.017, 5.837], [8.338, 2.079, 1.53], [8.591, 5.774, 9.624], [5.209, 4.747, 3.679], [1.879, 4.62, 8.566]], "P": [[7.978, 4.534, 6.552], [0.631, 3.868, 9.044], [5.805, 3.948, 2.56], [4.852, 7.907, 4.871]], "Si": [[7.647, 7.374, 6.134], [1.791, 2.64, 4.695], [2.896, 11.062, 9.654], [2.216, 8.606, 7.975], [8.781, 3.575, 1.866], [5.512, 4.023, 9.615], [8.567, 0.571, 9.599], [2.546, 11.146, 1.233], [5.324, 3.651, 6.757], [1.227, 6.145, 2.615], [9.464, 7.034, 10.086], [5.292, 5.887, 0.546], [1.5, 1.391, 7.523], [10.967, 4.937, 0.254], [6.643, 9.403, 3.188], [0.259, 0.257, 3.417], [9.256, 9.237, 7.862], [0.418, 10.173, 6.246], [4.278, 1.522, 3.246], [8.056, 7.265, 1.377]], "Ti": [[3.376, 4.979, 4.441], [5.353, 1.041, 8.737], [8.689, 3.869, 9.53], [2.822, 7.895, 0.795], [5.509, 10.68, 5.66], [2.621, 6.353, 8.908]], "Zr": [[8.438, 0.163, 1.654], [9.719, 5.706, 3.978]]}}, "structure_relaxed_by_dft": {"cubic_cell_side_angstrom": 11.255, "positions_angstrom": {"O": [[5.289, 2.095, 7.091], [0.8, 2.421, 8.561], [1.274, 11.123, 2.208], [8.783, 11.086, 11.028], [2.066, 2.022, 6.16], [3.695, 0.818, 1.94], [10.363, 9.347, 6.689], [4.493, 11.044, 9.818], [4.891, 5.399, 10.33], [0.483, 5.101, 1.619], [9.142, 4.491, 5.61], [0.322, 6.375, 3.904], [7.006, 0.917, 9.358], [8.762, 7.859, 0.066], [1.664, 4.236, 4.846], [8.156, 3.627, 7.756], [3.153, 9.674, 0.978], [9.063, 6.311, 2.201], [6.615, 10.745, 2.29], [7.709, 5.973, 7.022], [5.586, 2.444, 2.763], [2.741, 0.788, 8.344], [10.543, 4.394, 8.616], [1.488, 7.571, 1.898], [0.393, 0.294, 7.136], [10.008, 0.136, 2.837], [2.215, 9.665, 9.226], [4.057, 4.258, 6.0], [5.496, 4.556, 8.101], [9.502, 4.161, 0.446], [3.205, 2.62, 3.81], [0.645, 3.887, 10.603], [4.345, 7.011, 1.177], [4.748, 2.612, 9.698], [1.762, 9.375, 6.608], [10.811, 6.347, 10.735], [6.922, 9.901, 4.731], [7.013, 3.777, 10.239], [7.714, 8.513, 2.38], [7.321, 4.216, 2.441], [5.147, 4.387, 1.281], [2.172, 0.419, 10.989], [5.68, 10.886, 7.36], [5.338, 8.354, 3.444], [2.458, 6.919, 10.569], [9.002, 10.72, 8.467], [9.29, 2.05, 9.628], [3.761, 6.879, 4.82], [7.928, 8.588, 7.127], [8.617, 7.144, 4.889], [1.185, 7.376, 8.311], [9.756, 3.843, 3.079], [9.739, 8.166, 8.972], [0.437, 10.513, 4.665], [4.377, 9.177, 5.577], [6.062, 7.327, 5.635], [6.778, 6.427, 0.868], [3.549, 7.685, 7.997], [2.709, 5.468, 2.818], [0.67, 1.769, 3.929], [4.727, 0.573, 4.442], [6.689, 4.0, 5.846], [8.313, 2.091, 1.505], [8.586, 5.766, 9.622], [5.22, 4.758, 3.706], [1.848, 4.642, 8.544]], "P": [[7.974, 4.519, 6.55], [0.618, 3.871, 9.032], [5.82, 3.957, 2.594], [4.851, 7.911, 4.88]], "Si": [[7.642, 7.357, 6.129], [1.799, 2.643, 4.692], [2.904, 11.075, 9.658], [2.201, 8.632, 7.964], [8.784, 3.576, 1.863], [5.519, 4.018, 9.633], [8.579, 0.587, 9.593], [2.558, 11.157, 1.235], [5.318, 3.65, 6.768], [1.254, 6.126, 2.612], [9.454, 7.034, 10.088], [5.301, 5.886, 0.57], [1.503, 1.392, 7.513], [10.971, 4.939, 0.249], [6.638, 9.407, 3.196], [0.257, 0.268, 3.405], [9.242, 9.237, 7.862], [0.398, 10.19, 6.239], [4.286, 1.529, 3.246], [8.068, 7.264, 1.393]], "Ti": [[3.376, 4.99, 4.461], [5.358, 1.047, 8.736], [8.685, 3.866, 9.534], [2.84, 7.905, 0.788], [5.51, 10.694, 5.678], [2.574, 6.372, 8.892]], "Zr": [[8.425, 0.17, 1.642], [9.739, 5.692, 3.982]]}}, "run_times": ["melt and quench on the learned potential PET-MAD-S 1.6 (with VASP's single points, to correct its pressure), 6 runs (98 to 102 atoms): 6,353 to 11,999 s each on 4 vCPUs (AMD EPYC).", "r²SCAN+rVV10 relaxation in VASP, 6 runs (98 to 102 atoms): 330 to 1,077 s each on 16 vCPUs (AMD EPYC).", "r²SCAN response to a field in VASP, 4 runs (98 to 102 atoms): 1,344 to 2,143 s each on 16 vCPUs (AMD EPYC).", "r²SCAN+rVV10 force constants in VASP, 4 runs (98 to 102 atoms): 536 to 916 s each on 16 vCPUs (AMD EPYC).", "r²SCAN+rVV10 elastic constants in VASP, 5 runs (98 to 101 atoms): 759 to 1,247 s each on 16 vCPUs (AMD EPYC, Intel Xeon).", "HSE06 levels in VASP, 4 runs (98 to 102 atoms): 136 to 199 s each on 16 vCPUs (AMD EPYC, Intel Xeon).", "r²SCAN optical spectrum in VASP, 4 runs (98 to 102 atoms): 550 to 1,070 s each on 16 vCPUs (AMD EPYC).", "r²SCAN response to a field in VASP (again, by damped steps, as the Born charges had missed their sum rule), 2 runs (98 to 102 atoms): 1,804 to 2,751 s each on 16 vCPUs (AMD EPYC).", "r²SCAN+rVV10 elastic constants in VASP, with no result: 993 s on 16 vCPUs (AMD EPYC)."]}